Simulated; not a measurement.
{"formula": "NaInBr4", "space_group": "P2_12_12_1", "property": "infrared spectrum", "method": {"name": "r²SCAN+rVV10, from the harmonic vibrations at Γ and the Born charges, with the response to a field in r²SCAN", "program": "dft", "known_error": "In our tests of r²SCAN on 200 measured infrared and Raman lines of 41 crystals, half of the frequencies were within 1.6% and nine in ten within 7%, soft ones worst, but no intensity was compared with a measurement."}, "notes": ["By symmetry, the optical modes are 18A, seen in Raman spectra alone; and 17B1 + 17B2 + 17B3, seen in both Raman and infrared spectra.", "Only a few kinds of bond are examined in naming a mode's motion, so it may also stretch others.", "The lines are at their harmonic, transverse frequencies. Stability away from Γ wasn't calculated. Intensities are areas, averaged over directions and for a mole of the formula as it's written. A relative one has the largest as 100, and is null where symmetry forbids the line. Brackets give the direction of the field that is absorbed. Only the main shares of the kinetic energy are given.", "The remaining notes are on the crystal's structure and ground state.", "The gap of a halide in r²SCAN+rVV10 is typically 25 to 35% too narrow, by our tests."], "caution": "Some of these results are doubtful; see the notes after them.", "structure": {"cell": {"a": 6.72, "b": 10.336, "c": 10.827}, "sites": [["Na", "4a", 0.0565, 0.0328, 0.145], ["In", "4a", 0.0289, 0.7431, 0.7867], ["Br", "4a", 0.1478, 0.5491, 0.9069], ["Br", "4a", 0.1527, 0.7529, 0.2086], ["Br", "4a", 0.1772, 0.9458, 0.8835], ["Br", "4a", 0.1876, 0.7427, 0.576]], "relaxed_in": "r²SCAN+rVV10", "starting_structure": "a measured one from the Crystallography Open Database"}, "values": {"infrared_active_lines": 51, "strongest_line_cm-1": 229, "its_intensity_km_per_mol": 73.9, "total_intensity_km_per_mol": 543, "highest_polar_longitudinal_frequency_cm-1": 249, "lines": [{"frequency_cm-1": 25, "symmetry": "A", "relative_intensity": null, "raman_active": true, "kinetic_energy": "Br 64%, In 22%", "motion": "shifts InBr₄ groups"}, {"frequency_cm-1": 30, "symmetry": "B2 (∥ b)", "relative_intensity": 0, "raman_active": true, "kinetic_energy": "Br 69%, In 31%", "motion": "shifts InBr₄ groups"}, {"frequency_cm-1": 33, "symmetry": "B1 (∥ c)", "relative_intensity": 1, "raman_active": true, "kinetic_energy": "Br 62%, In 31%", "motion": "shifts InBr₄ groups"}, {"frequency_cm-1": 35, "symmetry": "A", "relative_intensity": null, "raman_active": true, "kinetic_energy": "Br 63%, In 34%", "motion": "shifts InBr₄ groups"}, {"frequency_cm-1": 37, "symmetry": "A", "relative_intensity": null, "raman_active": true, "kinetic_energy": "Br 88%"}, {"frequency_cm-1": 37, "symmetry": "B3 (∥ a)", "relative_intensity": 1, "raman_active": true, "kinetic_energy": "Br 77%, In 21%"}, {"frequency_cm-1": 41, "symmetry": "B3 (∥ a)", "relative_intensity": 0, "raman_active": true, "kinetic_energy": "Br 63%, In 35%", "motion": "shifts InBr₄ groups"}, {"frequency_cm-1": 41, "symmetry": "B2 (∥ b)", "relative_intensity": 15, "raman_active": true, "kinetic_energy": "Br 89%", "motion": "turns InBr₄ groups"}, {"frequency_cm-1": 42, "symmetry": "A", "relative_intensity": null, "raman_active": true, "kinetic_energy": "Br 80%", "motion": "turns InBr₄ groups"}, {"frequency_cm-1": 45, "symmetry": "B1 (∥ c)", "relative_intensity": 2, "raman_active": true, "kinetic_energy": "Br 75%, In 18%"}, {"frequency_cm-1": 45, "symmetry": "B2 (∥ b)", "relative_intensity": 0, "raman_active": true, "kinetic_energy": "Br 72%, In 26%"}, {"frequency_cm-1": 45, "symmetry": "A", "relative_intensity": null, "raman_active": true, "kinetic_energy": "Br 81%", "motion": "turns InBr₄ groups"}, {"frequency_cm-1": 46, "symmetry": "B3 (∥ a)", "relative_intensity": 0, "raman_active": true, "kinetic_energy": "Br 68%, In 27%"}, {"frequency_cm-1": 50, "symmetry": "A", "relative_intensity": null, "raman_active": true, "kinetic_energy": "Br 70%, In 23%"}, {"frequency_cm-1": 51, "symmetry": "B1 (∥ c)", "relative_intensity": 10, "raman_active": true, "kinetic_energy": "Br 68%, Na 18%"}, {"frequency_cm-1": 54, "symmetry": "B2 (∥ b)", "relative_intensity": 1, "raman_active": true, "kinetic_energy": "Br 72%, In 23%"}, {"frequency_cm-1": 56, "symmetry": "A", "relative_intensity": null, "raman_active": true, "kinetic_energy": "Br 92%", "motion": "bends InBr₄ groups"}, {"frequency_cm-1": 56, "symmetry": "B3 (∥ a)", "relative_intensity": 3, "raman_active": true, "kinetic_energy": "Br 86%"}, {"frequency_cm-1": 58, "symmetry": "B2 (∥ b)", "relative_intensity": 1, "raman_active": true, "kinetic_energy": "Br 91%", "motion": "turns InBr₄ groups"}, {"frequency_cm-1": 58, "symmetry": "B1 (∥ c)", "relative_intensity": 4, "raman_active": true, "kinetic_energy": "Br 79%, In 19%"}, {"frequency_cm-1": 59, "symmetry": "B3 (∥ a)", "relative_intensity": 0, "raman_active": true, "kinetic_energy": "Br 95%", "motion": "bends InBr₄ groups"}, {"frequency_cm-1": 60, "symmetry": "B1 (∥ c)", "relative_intensity": 2, "raman_active": true, "kinetic_energy": "Br 78%, In 20%"}, {"frequency_cm-1": 60, "symmetry": "B3 (∥ a)", "relative_intensity": 0, "raman_active": true, "kinetic_energy": "Br 87%"}, {"frequency_cm-1": 65, "symmetry": "B1 (∥ c)", "relative_intensity": 2, "raman_active": true, "kinetic_energy": "Br 80%, Na 16%", "motion": "bends InBr₄ groups"}, {"frequency_cm-1": 68, "symmetry": "A", "relative_intensity": null, "raman_active": true, "kinetic_energy": "Br 65%, Na 18%, In 16%", "motion": "bends InBr₄ groups"}, {"frequency_cm-1": 68, "symmetry": "B2 (∥ b)", "relative_intensity": 2, "raman_active": true, "kinetic_energy": "Br 74%, Na 20%", "motion": "bends InBr₄ groups"}, {"frequency_cm-1": 70, "symmetry": "B3 (∥ a)", "relative_intensity": 19, "raman_active": true, "kinetic_energy": "Br 79%, In 17%", "motion": "bends InBr₄ groups"}, {"frequency_cm-1": 72, "symmetry": "B1 (∥ c)", "relative_intensity": 0, "raman_active": true, "kinetic_energy": "Br 89%"}, {"frequency_cm-1": 73, "symmetry": "B2 (∥ b)", "relative_intensity": 3, "raman_active": true, "kinetic_energy": "Br 71%, Na 16%", "motion": "bends InBr₄ groups"}, {"frequency_cm-1": 73, "symmetry": "B2 (∥ b)", "relative_intensity": 6, "raman_active": true, "kinetic_energy": "Br 79%", "motion": "bends InBr₄ groups"}, {"frequency_cm-1": 74, "symmetry": "A", "relative_intensity": null, "raman_active": true, "kinetic_energy": "Br 72%, Na 18%", "motion": "bends InBr₄ groups"}, {"frequency_cm-1": 75, "symmetry": "B3 (∥ a)", "relative_intensity": 0, "raman_active": true, "kinetic_energy": "Br 88%", "motion": "bends InBr₄ groups"}, {"frequency_cm-1": 79, "symmetry": "B1 (∥ c)", "relative_intensity": 5, "raman_active": true, "kinetic_energy": "Br 90%", "motion": "bends InBr₄ groups"}, {"frequency_cm-1": 82, "symmetry": "B2 (∥ b)", "relative_intensity": 4, "raman_active": true, "kinetic_energy": "Br 87%", "motion": "bends InBr₄ groups"}, {"frequency_cm-1": 83, "symmetry": "A", "relative_intensity": null, "raman_active": true, "kinetic_energy": "Br 79%", "motion": "bends InBr₄ groups"}, {"frequency_cm-1": 83, "symmetry": "B3 (∥ a)", "relative_intensity": 4, "raman_active": true, "kinetic_energy": "Br 85%", "motion": "bends InBr₄ groups"}, {"frequency_cm-1": 83, "symmetry": "B1 (∥ c)", "relative_intensity": 4, "raman_active": true, "kinetic_energy": "Br 81%", "motion": "bends InBr₄ groups"}, {"frequency_cm-1": 86, "symmetry": "B2 (∥ b)", "relative_intensity": 1, "raman_active": true, "kinetic_energy": "Br 68%, Na 23%", "motion": "bends InBr₄ groups"}, {"frequency_cm-1": 88, "symmetry": "A", "relative_intensity": null, "raman_active": true, "kinetic_energy": "Br 78%", "motion": "bends InBr₄ groups"}, {"frequency_cm-1": 91, "symmetry": "B1 (∥ c)", "relative_intensity": 8, "raman_active": true, "kinetic_energy": "Br 86%", "motion": "bends InBr₄ groups"}, {"frequency_cm-1": 99, "symmetry": "B3 (∥ a)", "relative_intensity": 1, "raman_active": true, "kinetic_energy": "Br 79%", "motion": "bends InBr₄ groups"}, {"frequency_cm-1": 105, "symmetry": "A", "relative_intensity": null, "raman_active": true, "kinetic_energy": "Na 53%, Br 46%"}, {"frequency_cm-1": 107, "symmetry": "B1 (∥ c)", "relative_intensity": 60, "raman_active": true, "kinetic_energy": "Br 51%, Na 45%"}, {"frequency_cm-1": 112, "symmetry": "B3 (∥ a)", "relative_intensity": 0, "raman_active": true, "kinetic_energy": "Na 63%, Br 36%"}, {"frequency_cm-1": 114, "symmetry": "B2 (∥ b)", "relative_intensity": 2, "raman_active": true, "kinetic_energy": "Na 67%, Br 31%"}, {"frequency_cm-1": 117, "symmetry": "B2 (∥ b)", "relative_intensity": 52, "raman_active": true, "kinetic_energy": "Na 54%, Br 44%"}, {"frequency_cm-1": 117, "symmetry": "A", "relative_intensity": null, "raman_active": true, "kinetic_energy": "Na 59%, Br 38%"}, {"frequency_cm-1": 118, "symmetry": "B3 (∥ a)", "relative_intensity": 82, "raman_active": true, "kinetic_energy": "Na 82%, Br 17%"}, {"frequency_cm-1": 119, "symmetry": "B1 (∥ c)", "relative_intensity": 4, "raman_active": true, "kinetic_energy": "Na 77%, Br 21%"}, {"frequency_cm-1": 151, "symmetry": "A", "relative_intensity": null, "raman_active": true, "kinetic_energy": "Na 86%"}, {"frequency_cm-1": 152, "symmetry": "B2 (∥ b)", "relative_intensity": 67, "raman_active": true, "kinetic_energy": "Na 87%"}, {"frequency_cm-1": 153, "symmetry": "B1 (∥ c)", "relative_intensity": 4, "raman_active": true, "kinetic_energy": "Na 88%"}, {"frequency_cm-1": 160, "symmetry": "B3 (∥ a)", "relative_intensity": 30, "raman_active": true, "kinetic_energy": "Na 89%"}, {"frequency_cm-1": 187, "symmetry": "B2 (∥ b)", "relative_intensity": 0, "raman_active": true, "kinetic_energy": "Br 99%", "motion": "stretches In–Br symmetrically"}, {"frequency_cm-1": 188, "symmetry": "A", "relative_intensity": null, "raman_active": true, "kinetic_energy": "Br 98%", "motion": "stretches In–Br symmetrically"}, {"frequency_cm-1": 189, "symmetry": "B3 (∥ a)", "relative_intensity": 0, "raman_active": true, "kinetic_energy": "Br 98%", "motion": "stretches In–Br symmetrically"}, {"frequency_cm-1": 191, "symmetry": "B1 (∥ c)", "relative_intensity": 0, "raman_active": true, "kinetic_energy": "Br 98%", "motion": "stretches In–Br symmetrically"}, {"frequency_cm-1": 214, "symmetry": "A", "relative_intensity": null, "raman_active": true, "kinetic_energy": "Br 61%, In 39%", "motion": "stretches In–Br antisymmetrically"}, {"frequency_cm-1": 217, "symmetry": "B2 (∥ b)", "relative_intensity": 35, "raman_active": true, "kinetic_energy": "Br 61%, In 38%", "motion": "stretches In–Br antisymmetrically"}, {"frequency_cm-1": 220, "symmetry": "B1 (∥ c)", "relative_intensity": 92, "raman_active": true, "kinetic_energy": "Br 56%, In 43%", "motion": "stretches In–Br antisymmetrically"}, {"frequency_cm-1": 224, "symmetry": "A", "relative_intensity": null, "raman_active": true, "kinetic_energy": "Br 59%, In 41%", "motion": "stretches In–Br antisymmetrically"}, {"frequency_cm-1": 225, "symmetry": "B3 (∥ a)", "relative_intensity": 6, "raman_active": true, "kinetic_energy": "Br 54%, In 45%", "motion": "stretches In–Br antisymmetrically"}, {"frequency_cm-1": 227, "symmetry": "B2 (∥ b)", "relative_intensity": 48, "raman_active": true, "kinetic_energy": "Br 57%, In 43%", "motion": "stretches In–Br antisymmetrically"}, {"frequency_cm-1": 229, "symmetry": "B3 (∥ a)", "relative_intensity": 100, "raman_active": true, "kinetic_energy": "Br 55%, In 44%", "motion": "stretches In–Br antisymmetrically"}, {"frequency_cm-1": 234, "symmetry": "B1 (∥ c)", "relative_intensity": 0, "raman_active": true, "kinetic_energy": "Br 54%, In 45%", "motion": "stretches In–Br antisymmetrically"}, {"frequency_cm-1": 236, "symmetry": "B2 (∥ b)", "relative_intensity": 18, "raman_active": true, "kinetic_energy": "Br 54%, In 46%", "motion": "stretches In–Br antisymmetrically"}, {"frequency_cm-1": 238, "symmetry": "A", "relative_intensity": null, "raman_active": true, "kinetic_energy": "Br 52%, In 46%", "motion": "stretches In–Br antisymmetrically"}, {"frequency_cm-1": 238, "symmetry": "B1 (∥ c)", "relative_intensity": 24, "raman_active": true, "kinetic_energy": "Br 51%, In 49%", "motion": "stretches In–Br antisymmetrically"}, {"frequency_cm-1": 245, "symmetry": "B3 (∥ a)", "relative_intensity": 6, "raman_active": true, "kinetic_energy": "Br 53%, In 46%", "motion": "stretches In–Br antisymmetrically"}]}, "ground_state": {"method": "r²SCAN+rVV10", "program": "dft", "energy_above_hull_meV_per_atom": 35, "magnetic_order": "none"}, "notes_on_the_results": {"notes": ["The second strongest line, at 220 cm⁻¹, is 92% as strong as the strongest, so a small error could make them change places.", "The Born charges, as means over directions and each element's atoms, are 1.23 for Na, 2.70 for In and −0.98 for Br. A line's dipole needn't follow from the mean Born charges, since their principal values run from −1.54 to −0.55 for Br."]}, "run_times": {"this_property": ["r²SCAN+rVV10 finite-difference Γ-point phonons with their ground state (24 atoms, 16 k-points): 3.4 min on 16 vCPUs (Intel Xeon).", "r²SCAN DFPT permittivity and Born charges with their ground state (24 atoms, 16 k-points, further k-points of its own for the field's response): 29 s on 16 vCPUs (AMD EPYC).", "Together these used 62 vCPU-minutes."]}}